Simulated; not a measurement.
{"material": "monolayer WSi₂N₄ on TaS₂", "family": "contacts to monolayer semiconductors", "design": {"channel": "WSi2N4", "contact": "TaS2", "face": null}, "system": "monolayer WSi₂N₄ on TaS₂", "channel": "WSi₂N₄", "contact": "TaS₂", "contact_structure": "2H", "contact_face": "(0001)", "method": "One unstrained sheet on a slab of the contact, relaxed in r²SCAN+rVV10 by our DFT code, with 0.1 eV of Gaussian smearing, from a structure that the learned potential PET-MAD had chosen and relaxed. The free sheet's HSE06 band edges, with spin–orbit shifts from r²SCAN in VASP, are placed by the electrostatic potential at the sheet's innermost atoms. The values are the cells' weighted mean.", "check_against_measurements": {"summary": "Against published spectra of 18 monolayers on clean conductors (such as those of Bruix et al.), hole barriers were 0.20 eV off (root mean square, and 0.64 at worst), and the change from one channel to another 0.13 eV off, while three monolayer transistors' electron barriers (Xing et al. and Liu et al.) were 0.16 to 0.63 eV under the calculated ones. The change from one contact to another is much less sure: in those spectra it was 0.23 eV off, no better than predicting no change (0.20), and in devices, mostly of thicker flakes that were calculated as one sheet, it was 0.34 eV off against 0.42, a gain that rests on one laboratory's series, with only 5 of 14 large calculated changes measured at half their size or more. One more measured contact gave no result, as its relaxation didn't settle. A later comparison, with one spectrum each of MoSSe, WSSe, PtTe₂, phosphorene, arsenene and PbI₂ (such as that of Sakano et al.), was worse: their hole barriers were 0.38 eV off (0.73 for phosphorene), and a change of channel 0.41 eV, against 0.73 for predicting none. Beyond those, only the dichalcogenides of Mo and W, PtSe₂, InSe and GaSe were compared. The other properties, the metallic compounds and most of the other contacts weren't.", "properties": {"electron barrier": {"bar": "missed, with an error of 0.23 eV in a change of contact in spectra, against 0.20 for predicting no change, though it met the bar in devices and, over all the spectra, for a change of channel", "least_change_taken_as_resolved": "0.45 eV"}, "hole barrier": {"bar": "missed, with an error of 0.23 eV in a change of contact in spectra, against 0.20 for predicting no change, though it met the bar in devices and, over all the spectra, for a change of channel", "least_change_taken_as_resolved": "0.45 eV"}}, "failed": {"a barrier's change between two contacts, against spectra": "an error in a change of 0.23 eV, against a bar of 0.40 and 0.20 for predicting no change, though it beat that against devices"}}, "limits": "This is an ideal, clean and static contact to an undoped sheet, unlike a metal that is evaporated straight onto one. The free sheet's edges are moved rigidly, which leaves out the contact's screening of the gap and the mixing of their states. Barriers read from transistors can be far lower. Only pure Fe, Co and Ni have spin, and no charge density wave is looked for, though a contact's free top layer can relax into one. The sheet can shift one thin slab's work function by up to about 0.3 eV.", "definitions": "The electron barrier is the sheet's conduction edge less the Fermi level, and the hole barrier the Fermi level less its valence edge. The spacing is between the two facing planes of atoms. The work of separation parts the two without letting either relax.", "free_sheet": {"structure": "MoSi₂N₄ type (α₁)", "lattice_A": [2.892, 2.892], "ionisation_energy_eV": 5.548, "electron_affinity_eV": 2.854}, "values": {"electron_barrier_eV": 2.37, "hole_barrier_eV": 0.324, "work_function_of_slab_underside_eV": 6.123, "vacuum_level_change_on_adding_sheet_eV": -0.916, "rigid_work_of_separation_J_per_m2": 0.335, "spacing_between_outer_planes_A": 3.309}, "cells": [{"contact_thickness": "2 layers", "contact_strains": [0.0048, 0.0048], "area_A2": 28.97, "weight": 0.735, "values": {"electron_barrier_eV": 2.37, "hole_barrier_eV": 0.324, "work_function_of_slab_underside_eV": 6.132, "vacuum_level_change_on_adding_sheet_eV": -0.928, "rigid_work_of_separation_J_per_m2": 0.334, "spacing_between_outer_planes_A": 3.327}, "largest_force_eV_per_A": 0.036, "structure_from_learned_potential": {"cell_A": [[5.784, 0.0, 0.0], [-2.892, 5.009, 0.0], [0.0, 0.0, 33.601]], "symbols": ["W", "N", "Si", "N", "N", "Si", "N", "W", "N", "Si", "N", "N", "Si", "N", "W", "N", "Si", "N", "N", "Si", "N", "W", "N", "Si", "N", "N", "Si", "N", "S", "S", "S", "Ta", "Ta", "Ta", "S", "S", "S", "S", "S", "S", "Ta", "Ta", "Ta", "S", "S", "S"], "positions_A": [[4.759, 0.0, 23.097], [4.758, 1.67, 24.367], [4.758, 1.667, 26.092], [6.204, 0.833, 26.601], [4.76, 1.67, 21.83], [4.762, 1.67, 20.094], [6.21, 0.84, 19.61], [3.314, 2.505, 23.096], [3.312, 4.174, 24.367], [3.312, 4.172, 26.092], [4.758, 3.337, 26.601], [3.312, 4.175, 21.83], [3.313, 4.178, 20.094], [4.756, 3.34, 19.611], [7.651, 0.0, 23.096], [7.65, 1.67, 24.367], [7.65, 1.667, 26.092], [9.096, 0.833, 26.601], [7.653, 1.671, 21.829], [7.657, 1.671, 20.092], [9.102, 0.832, 19.609], [6.206, 2.504, 23.096], [6.204, 4.174, 24.367], [6.204, 4.172, 26.092], [7.65, 3.337, 26.601], [6.205, 4.173, 21.83], [6.206, 4.172, 20.093], [7.653, 3.341, 19.605], [-0.124, 0.008, 16.312], [2.766, 1.684, 16.313], [-0.117, 3.352, 16.311], [0.84, 1.681, 14.759], [3.734, 3.351, 14.76], [3.732, 0.013, 14.76], [-0.122, 0.01, 13.211], [2.77, 1.681, 13.211], [-0.122, 3.35, 13.211], [-0.964, 1.67, 10.101], [1.928, 3.339, 10.101], [-0.964, 5.009, 10.101], [0.964, 1.67, 8.557], [3.856, 3.339, 8.557], [3.856, 0.0, 8.557], [-0.964, 1.67, 7.0], [1.928, 3.339, 7.0], [-0.964, 5.009, 7.0]]}, "structure_after_dft": {"cell_A": [[5.784, 0.0, 0.0], [-2.892, 5.009, 0.0], [0.0, 0.0, 33.601]], "symbols": ["W", "N", "Si", "N", "N", "Si", "N", "W", "N", "Si", "N", "N", "Si", "N", "W", "N", "Si", "N", "N", "Si", "N", "W", "N", "Si", "N", "N", "Si", "N", "S", "S", "S", "Ta", "Ta", "Ta", "S", "S", "S", "S", "S", "S", "Ta", "Ta", "Ta", "S", "S", "S"], "positions_A": [[4.748, -0.012, 23.089], [4.749, 1.658, 24.338], [4.749, 1.658, 26.072], [6.195, 0.823, 26.565], [4.749, 1.658, 21.842], [4.75, 1.66, 20.102], [6.198, 0.828, 19.622], [3.303, 2.493, 23.089], [3.303, 4.163, 24.338], [3.303, 4.162, 26.072], [4.749, 3.327, 26.565], [3.302, 4.163, 21.841], [3.303, 4.165, 20.1], [4.747, 3.329, 19.623], [7.641, -0.012, 23.088], [7.641, 1.658, 24.338], [7.641, 1.658, 26.072], [9.086, 0.823, 26.565], [7.642, 1.659, 21.841], [7.644, 1.66, 20.1], [9.09, 0.822, 19.622], [6.195, 2.493, 23.089], [6.195, 4.162, 24.338], [6.195, 4.162, 26.072], [7.641, 3.327, 26.565], [6.195, 4.162, 21.841], [6.196, 4.162, 20.1], [7.642, 3.329, 19.616], [-0.107, 0.006, 16.293], [2.785, 1.683, 16.293], [-0.1, 3.349, 16.293], [0.858, 1.676, 14.741], [3.757, 3.348, 14.741], [3.751, 0.014, 14.741], [-0.102, 0.008, 13.197], [2.79, 1.681, 13.197], [-0.099, 3.349, 13.197], [-0.964, 1.67, 10.148], [1.928, 3.339, 10.148], [-0.964, 5.009, 10.148], [0.964, 1.67, 8.603], [3.856, 3.339, 8.603], [3.856, 0.0, 8.603], [-0.964, 1.67, 7.052], [1.928, 3.339, 7.052], [-0.964, 5.009, 7.052]]}}, {"contact_thickness": "2 layers", "contact_strains": [-0.0133, -0.0133], "area_A2": 65.18, "weight": 0.265, "values": {"electron_barrier_eV": 2.37, "hole_barrier_eV": 0.324, "work_function_of_slab_underside_eV": 6.097, "vacuum_level_change_on_adding_sheet_eV": -0.883, "rigid_work_of_separation_J_per_m2": 0.339, "spacing_between_outer_planes_A": 3.258}, "largest_force_eV_per_A": 0.01, "structure_from_learned_potential": {"cell_A": [[8.676, 0.0, 0.0], [-4.338, 7.513, 0.0], [0.0, 0.0, 33.719]], "symbols": ["W", "N", "Si", "N", "N", "Si", "N", "W", "N", "Si", "N", "N", "Si", "N", "W", "N", "Si", "N", "N", "Si", "N", "W", "N", "Si", "N", "N", "Si", "N", "W", "N", "Si", "N", "N", "Si", "N", "W", "N", "Si", "N", "N", "Si", "N", "W", "N", "Si", "N", "N", "Si", "N", "W", "N", "Si", "N", "N", "Si", "N", "W", "N", "Si", "N", "N", "Si", "N", "S", "S", "S", "S", "S", "S", "S", "Ta", "Ta", "Ta", "Ta", "Ta", "Ta", "Ta", "S", "S", "S", "S", "S", "S", "S", "S", "S", "S", "S", "S", "S", "S", "Ta", "Ta", "Ta", "Ta", "Ta", "Ta", "Ta", "S", "S", "S", "S", "S", "S", "S"], "positions_A": [[2.994, 4.906, 23.215], [2.993, 6.576, 24.485], [2.993, 6.574, 26.21], [4.44, 5.739, 26.719], [2.994, 6.577, 21.948], [2.996, 6.577, 20.212], [4.441, 5.744, 19.724], [1.548, 7.412, 23.214], [1.547, 9.081, 24.484], [1.547, 9.078, 26.209], [2.993, 8.244, 26.719], [1.548, 9.082, 21.945], [1.549, 9.085, 20.206], [2.994, 8.247, 19.724], [0.102, 9.915, 23.212], [0.101, 11.584, 24.484], [0.101, 11.582, 26.21], [1.547, 10.748, 26.719], [0.1, 11.586, 21.946], [0.099, 11.587, 20.208], [1.548, 10.757, 19.726], [5.885, 4.906, 23.215], [5.885, 6.576, 24.485], [5.885, 6.574, 26.21], [7.331, 5.74, 26.719], [5.885, 6.576, 21.948], [5.887, 6.577, 20.212], [7.337, 5.746, 19.731], [4.44, 7.41, 23.215], [4.439, 9.08, 24.485], [4.439, 9.078, 26.21], [5.886, 8.244, 26.718], [4.44, 9.079, 21.949], [4.44, 9.079, 20.213], [5.884, 8.245, 19.722], [2.994, 9.915, 23.214], [2.993, 11.585, 24.486], [2.993, 11.583, 26.21], [4.439, 10.748, 26.719], [2.993, 11.586, 21.951], [2.993, 11.589, 20.216], [4.436, 10.751, 19.734], [8.778, 4.906, 23.216], [8.777, 6.576, 24.485], [8.777, 6.574, 26.21], [10.223, 5.739, 26.719], [8.779, 6.577, 21.949], [8.784, 6.577, 20.213], [10.228, 5.737, 19.73], [7.332, 7.411, 23.214], [7.331, 9.08, 24.484], [7.331, 9.078, 26.209], [8.777, 8.244, 26.718], [7.332, 9.079, 21.944], [7.333, 9.077, 20.204], [8.782, 8.245, 19.721], [5.886, 9.914, 23.214], [5.885, 11.584, 24.485], [5.885, 11.582, 26.21], [7.331, 10.748, 26.718], [5.886, 11.584, 21.95], [5.886, 11.582, 20.215], [7.33, 10.748, 19.723], [-0.113, 0.014, 16.428], [2.983, 1.094, 16.435], [0.512, 3.237, 16.426], [-1.979, 5.379, 16.425], [6.086, 2.153, 16.431], [3.61, 4.312, 16.432], [1.122, 6.462, 16.428], [1.125, 1.447, 14.857], [4.224, 2.52, 14.862], [1.746, 4.669, 14.859], [-0.737, 6.815, 14.859], [-1.355, 3.591, 14.859], [4.842, 5.74, 14.853], [6.702, 0.372, 14.854], [-0.114, 0.016, 13.286], [2.984, 1.089, 13.292], [0.505, 3.237, 13.291], [-1.972, 5.38, 13.289], [6.081, 2.163, 13.29], [3.601, 4.306, 13.29], [1.122, 6.454, 13.29], [-0.62, 1.789, 10.141], [2.479, 2.862, 10.141], [0.0, 5.009, 10.141], [-2.479, 7.156, 10.141], [5.577, 3.936, 10.141], [3.098, 6.082, 10.141], [4.958, 0.716, 10.141], [1.239, 1.431, 8.576], [4.338, 2.504, 8.576], [1.859, 4.651, 8.576], [-0.62, 6.798, 8.576], [-1.239, 3.578, 8.576], [4.958, 5.724, 8.576], [6.816, 0.358, 8.576], [-0.62, 1.789, 7.0], [2.479, 2.862, 7.0], [0.0, 5.009, 7.0], [-2.479, 7.156, 7.0], [5.577, 3.936, 7.0], [3.098, 6.082, 7.0], [4.958, 0.716, 7.0]]}, "structure_after_dft": {"cell_A": [[8.676, 0.0, 0.0], [-4.338, 7.513, 0.0], [0.0, 0.0, 33.719]], "symbols": ["W", "N", "Si", "N", "N", "Si", "N", "W", "N", "Si", "N", "N", "Si", "N", "W", "N", "Si", "N", "N", "Si", "N", "W", "N", "Si", "N", "N", "Si", "N", "W", "N", "Si", "N", "N", "Si", "N", "W", "N", "Si", "N", "N", "Si", "N", "W", "N", "Si", "N", "N", "Si", "N", "W", "N", "Si", "N", "N", "Si", "N", "W", "N", "Si", "N", "N", "Si", "N", "S", "S", "S", "S", "S", "S", "S", "Ta", "Ta", "Ta", "Ta", "Ta", "Ta", "Ta", "S", "S", "S", "S", "S", "S", "S", "S", "S", "S", "S", "S", "S", "S", "Ta", "Ta", "Ta", "Ta", "Ta", "Ta", "Ta", "S", "S", "S", "S", "S", "S", "S"], "positions_A": [[2.985, 4.897, 23.165], [2.985, 6.566, 24.415], [2.985, 6.566, 26.148], [4.431, 5.732, 26.642], [2.986, 6.567, 21.917], [2.986, 6.566, 20.177], [4.432, 5.733, 19.693], [1.54, 7.402, 23.165], [1.539, 9.071, 24.414], [1.539, 9.071, 26.148], [2.985, 8.236, 26.642], [1.54, 9.072, 21.915], [1.54, 9.073, 20.174], [2.984, 8.236, 19.694], [0.093, 9.906, 23.163], [0.093, 11.575, 24.414], [0.094, 11.575, 26.148], [1.539, 10.74, 26.642], [0.092, 11.576, 21.915], [0.091, 11.576, 20.175], [1.539, 10.745, 19.698], [5.876, 4.897, 23.166], [5.878, 6.566, 24.415], [5.877, 6.566, 26.148], [7.323, 5.732, 26.643], [5.877, 6.567, 21.917], [5.878, 6.568, 20.178], [7.326, 5.734, 19.706], [4.431, 7.401, 23.166], [4.431, 9.071, 24.415], [4.431, 9.071, 26.149], [5.877, 8.236, 26.642], [4.431, 9.07, 21.918], [4.43, 9.07, 20.178], [5.876, 8.236, 19.694], [2.985, 9.906, 23.165], [2.985, 11.575, 24.415], [2.985, 11.575, 26.149], [4.431, 10.74, 26.643], [2.984, 11.576, 21.92], [2.984, 11.578, 20.183], [4.427, 10.741, 19.707], [8.769, 4.897, 23.166], [8.77, 6.567, 24.415], [8.769, 6.566, 26.149], [10.215, 5.732, 26.643], [8.771, 6.567, 21.919], [8.773, 6.567, 20.18], [10.217, 5.728, 19.703], [7.324, 7.401, 23.165], [7.324, 9.071, 24.414], [7.323, 9.071, 26.148], [8.769, 8.236, 26.642], [7.323, 9.07, 21.915], [7.324, 9.069, 20.173], [8.772, 8.235, 19.694], [5.877, 9.905, 23.165], [5.878, 11.575, 24.415], [5.877, 11.575, 26.149], [7.323, 10.74, 26.642], [5.877, 11.574, 21.92], [5.876, 11.573, 20.181], [7.321, 10.738, 19.695], [-0.007, 0.0, 16.451], [3.086, 1.079, 16.442], [0.623, 3.224, 16.432], [-1.879, 5.358, 16.436], [6.189, 2.138, 16.44], [3.711, 4.3, 16.444], [1.221, 6.455, 16.437], [1.221, 1.422, 14.868], [4.329, 2.513, 14.876], [1.853, 4.668, 14.869], [-0.644, 6.792, 14.87], [-1.243, 3.574, 14.869], [4.941, 5.736, 14.865], [6.824, 0.353, 14.866], [-0.007, 0.002, 13.294], [3.092, 1.079, 13.314], [0.618, 3.224, 13.31], [-1.872, 5.361, 13.306], [6.184, 2.145, 13.312], [3.708, 4.292, 13.308], [1.221, 6.45, 13.308], [-0.62, 1.789, 10.354], [2.479, 2.862, 10.354], [0.0, 5.009, 10.354], [-2.479, 7.156, 10.354], [5.577, 3.936, 10.354], [3.098, 6.082, 10.354], [4.958, 0.716, 10.354], [1.239, 1.431, 8.792], [4.338, 2.504, 8.792], [1.859, 4.651, 8.792], [-0.62, 6.798, 8.792], [-1.239, 3.578, 8.792], [4.958, 5.724, 8.792], [6.816, 0.358, 8.792], [-0.62, 1.789, 7.22], [2.479, 2.862, 7.22], [0.0, 5.009, 7.22], [-2.479, 7.156, 7.22], [5.577, 3.936, 7.22], [3.098, 6.082, 7.22], [4.958, 0.716, 7.22]]}}], "notes_on_the_results": {"notes": ["in the slab's own method the sheet's valence edge lies at +0.01 eV from the Fermi level, so with 0.1 eV of smearing holes enter that band and hold the Fermi level there; the hole barrier uses HSE06's edge with its spin–orbit shift, which lies at −0.33 eV from that one"]}, "run_times": ["starting structure from the learned potential PET-MAD, 2 runs (46 to 105 atoms): 49 to 92 s each on 16 vCPUs (AMD EPYC).", "r²SCAN+rVV10 relaxation in our DFT code (46 atoms): 57 s on 16 vCPUs (AMD EPYC).", "r²SCAN+rVV10 single point in our DFT code (46 atoms): 146 s on 16 vCPUs (Intel Xeon).", "r²SCAN+rVV10 single points on the whole and its two parts in our DFT code (46 atoms): 80 s on 16 vCPUs (Intel Xeon).", "r²SCAN+rVV10 relaxation in our DFT code (105 atoms): 247 s on 60 vCPUs (AMD EPYC).", "r²SCAN+rVV10 single point in our DFT code (105 atoms): 147 s on 60 vCPUs (AMD EPYC).", "r²SCAN+rVV10 single points on the whole and its two parts in our DFT code (105 atoms): 100 s on 60 vCPUs (AMD EPYC)."]}